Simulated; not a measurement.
{"formula": "Cr3B7O13Cl", "space_group": "F-43c", "property": "piezoelectric response", "method": {"name": "r²SCAN+U (U = 1 eV on Cr), from the Berry phases and stresses of strained cells, the Born charges and the vibrations at Γ, at 0 K, with those charges from Berry phases, and with the electronic permittivity in HSE06, in its magnetic order and averaged over that order's domains", "program": "dft", "known_error": "In our tests of r²SCAN on three crystals like wurtzite, d₃₃ was 2 to 20% from the measured one, and a soft crystal's coefficients, or those whose electrons' and atoms' parts largely cancel, can be much further off; none of those tests was on a magnet."}, "notes": ["Perturbation theory here doesn't take r²SCAN with spin, so the electronic permittivity, on which k² and g rest in part, is HSE06's. In our tests HSE06's electronic permittivity was 5% below the measured one in MnO, and 7 to 25% below PBEsol+U's in four oxides.", "The coefficients are the independent ones of one structural domain, in Voigt's notation, with x along a and y in the plane of a and b. e is for a held strain, and d for a free crystal. Both change sign in the inverted crystal.", "The remaining notes are on the crystal's structure and ground state.", "In our tests on oxides, the gap in r²SCAN with a U missed measured ones by 0.5 eV on average, and was about as often too wide as too narrow.", "r²SCAN+U can choose the wrong magnetic order, or give one to a crystal that really has none."], "caution": "The crystal's structure or ground state is in some doubt; see the notes after the results.", "structure": {"cell": {"a": 12.114}, "sites": [["Cr", "24c", 0, 0.25, 0.25], ["B", "24d", 0.25, 0, 0], ["B", "32e", 0.08, 0.08, 0.08], ["O", "8a", 0, 0, 0], ["O", "96h", 0.0189, 0.0966, 0.1797], ["Cl", "8b", 0.25, 0.25, 0.25]], "relaxed_in": "r²SCAN+U (U = 1 eV on Cr)", "starting_structure": "a measured one from the Crystallography Open Database"}, "values": {"largest_longitudinal_e_C_per_m2": 1.18, "largest_longitudinal_d_pC_per_N": 6.9, "largest_shear_d_pC_per_N": 11.9, "size_of_hydrostatic_d_pC_per_N": 0.0, "largest_longitudinal_g_mV_m_per_N": 50.1, "largest_thickness_coupling_k2_percent": 3.8, "largest_shear_thickness_coupling_k2_percent": 8.9, "largest_clamped_film_e31f_C_per_m2": 1.27, "largest_harvesting_figure_GPa": 12.4, "e_C_per_m2": {"e14": 1.02}, "d_pC_per_N": {"d14": 11.9}, "elastic_constants_GPa": {"C11": 348, "C12": 83.2, "C44": 86.1}}, "ground_state": {"method": "r²SCAN+U", "program": "dft", "energy_above_hull_meV_per_atom": 0, "magnetic_order": "antiferromagnetic"}, "notes_on_the_results": {"notes": ["The longitudinal e is largest in size along [111], at +1.18 C/m². Of that, +0.15 comes from the electrons with the atoms held, and +1.03 from the atoms' shifts, to which the vibration at 54 cm⁻¹ (57% Cr and 41% Cl, by kinetic energy) gives +0.83.", "A plate's most nearly longitudinal thickness vibration has a coupling k² of up to 3.8%, with the plate's normal along [111]. Along it, the static permittivity with the cell held is 14.1, and the stiffness against stretching is 286 GPa. A shear thickness vibration's k² is up to 8.9%, with the normal along [110]. Its motion is along (x, y, z) = (0.00, 0.00, 1.00), with an e of 1.02 C/m² in size and a stiffness at zero field of 86.1 GPa. The static permittivity along that normal is 14.1.", "In a film that its substrate holds in the plane, the transverse coefficient e₃₁,f, which is the charge on its faces for a stretch in the plane, is up to 1.27 C/m² in size, with the film's normal along (x, y, z) = (0.40, 0.40, 0.83). With that normal, e₃₁,f is −1.27 C/m² for a stretch along (x, y, z) = (0.71, −0.71, 0.00), against −0.31 for one across that. Of the −1.27, −0.16 comes from the electrons with the atoms held, and −1.11 from the atoms' shifts, to which the vibration at 54 cm⁻¹ (57% Cr and 41% Cl, by kinetic energy) gives −0.90. The harvesting figure e₃₁,f²/ε is up to 12.4 GPa, with the normal along (x, y, z) = (0.40, 0.40, 0.83), where the film's relative permittivity is 14.8.", "In size, the largest longitudinal d is 6.9 pC/N, along [111]. The largest voltage coefficient g of a plate with electrodes on its faces, which is d over the free crystal's permittivity, both along its normal, is 50.1 mV m/N, along [111]. The largest shear coefficient of any cut is 11.9 pC/N in size, with the field along [001], and the shear in the plane normal to the field. The crystal isn't polar, so an equal pressure on all sides gives no polarisation.", "A comparison in PBEsol, with a U of 2.8 eV on Cr, on the crystal relaxed again, gave no result. A small error in the forces would change the coefficients e by more than a quarter, mostly through the vibration at 32 cm⁻¹. That vibration's kinetic energy is 56% Cr and 43% Cl. That relaxation, and any run in PBEsol with phonons or Berry phases, count in this record's times, but not in its values.", "The remaining notes are on the crystal's structure and ground state.", "The lowest calculated mixture of competing phases rests on the fitted energy of Cr, with which that metal's compounds are usually off by 0.1 eV for each of its atoms, and seldom by over 0.3. Alloys and other metal-rich compounds of Cr are left out in r²SCAN+U, and one of them might lower the mixture."]}, "run_times": {"this_property": ["r²SCAN+U finite-difference Γ-point phonons with their ground state (48 atoms, 50 k-points, spin-polarised): 85 min on 16 vCPUs (Intel Xeon).", "r²SCAN+U single point with Berry-phase polarisation, 54 runs (48 atoms, spin-polarised): from 19 s (3×3×3 k-mesh) to 2.1 min (4×4×4 k-mesh) on 16 vCPUs (Intel Xeon), summing to 78 min.", "HSE06 single point (48 atoms, 2×2×2 k-mesh, spin-polarised): 9.3 min on 16 vCPUs (Intel Xeon).", "HSE06 DFPT permittivity and Born charges with their ground state (48 atoms, 2×2×2 k-mesh, further k-points of its own for the field's response, spin-polarised): 57 min on 32 vCPUs (Intel Xeon).", "PBEsol+U single point, 2 runs (48 atoms, 3×3×3 k-mesh, spin-polarised): 13 to 16 s each on 16 vCPUs (AMD EPYC).", "PBEsol+U search for the lowest filling of the orbitals (48 atoms, 9 k-points, spin-polarised, light settings): 26 s on 4 vCPUs (AMD EPYC).", "PBEsol+U relaxation, 2 runs (48 atoms, spin-polarised): 38 s (3×3×3 k-mesh, 7 steps) and 38 s (108 k-points, 2 steps) on 16 vCPUs (AMD EPYC).", "PBEsol+U single point with band energies, 2 runs (48 atoms, 108 k-points, spin-polarised): 68 s (bands at 44 k-points) and 74 s (bands at 51 k-points) on 16 vCPUs (AMD EPYC).", "PBEsol+U DFPT Γ-point phonons, permittivity and Born charges with their ground state (48 atoms, 50 k-points, further k-points of its own for the field's response, spin-polarised): 14 min on 16 vCPUs (Intel Xeon).", "PBEsol+U single point with Berry-phase polarisation, 5 runs (48 atoms, 3×3×3 k-mesh, spin-polarised): 11 to 51 s each on 16 vCPUs (Intel Xeon), summing to 2.9 min.", "Together these used 82 vCPU-hours."]}}